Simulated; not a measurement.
{"formula": "Mn2Sb", "space_group": "P4/nmm", "property": "vacancy", "of": {"defect": "Mn vacancy", "site": ["Mn", "2a", 0.75, 0.25, 0], "charge": 0}, "method": {"name": "r²SCAN supercell, relaxed in a fixed cell", "program": "dft", "known_error": "In 25 pure metals the vacancy's energy was 0.3 eV from the measured one on average and up to 1.1 eV off; no alloy or metallic compound was checked, and of magnetic compounds only two oxides, whose O vacancies were 0.3 and 0.9 eV too high."}, "notes": ["It is in a ferrimagnetic supercell of 48 atoms that repeats every 10.6 Å.", "In the compound the chemical potential of Mn is at most its element's, and wherever it is lower, the vacancy costs less by as much.", "An element's sites are numbered in the order in which the structure lists them.", "The values leave out spin–orbit coupling.", "The remaining notes are on the crystal's structure and ground state.", "r²SCAN can give a metal moments that are too large, or that the real one lacks, and can choose the wrong order.", "r²SCAN's large moments on Mn made several metals' volumes over 5% too large in our tests."], "caution": "The crystal's structure or ground state is in some doubt; see the notes after the results.", "structure": {"origin_choice": 2, "cell": {"a": 4.169, "c": 6.505}, "sites": [["Mn", "2a", 0.75, 0.25, 0], ["Mn", "2c", 0.25, 0.25, 0.2885], ["Sb", "2c", 0.25, 0.25, 0.7204]], "relaxed_in": "r²SCAN", "starting_structure": "a measured one from the Crystallography Open Database"}, "values": {"formation_energy_with_its_atom_put_in_its_element_eV": 0.19, "the_same_with_no_atom_moved_eV": 0.33, "element_as": "antiferromagnetic δ-Mn (space group Im-3m, lower in r²SCAN than its usual form)", "change_of_net_moment_muB": 3.4}, "ground_state": {"method": "r²SCAN", "program": "dft", "energy_above_hull_meV_per_atom": 0, "magnetic_order": "ferrimagnetic", "kind_of_order_is_decided_in_this_method": false}, "notes_on_the_results": {"notes": ["Of the sites that DFT relaxed, the cheapest is Mn1.", "Relaxing moves the nearest atoms: 4 Sb by 0.10 Å inwards; 8 Mn by 0.02 Å inwards on average.", "A learned potential (PET-OMat) gave DFT its first guesses, and found no other low minimum by pushing the atoms around this vacancy. Also relaxed: Mn2, 0.03 eV higher (its largest move is Sb's 0.07 Å).", "The remaining notes are on the crystal's structure and ground state.", "Learned potentials relaxed some other structures of this formula and put them higher, and DFT didn't calculate them, so one may still be lower.", "The magnetic order is undecided, since the lowest states are too close to rank with confidence."]}, "run_times": {"this_property": ["The learned potential PET-OMat, relaxations of a supercell with a vacancy (47 atoms, 2 defect positions): 26 s on 16 vCPUs (AMD EPYC).", "r²SCAN relaxation in a fixed cell, 3 runs (16 k-points, spin-polarised): from 51 s (47 atoms, 4 steps) to 71 s (48 atoms, 4 steps) on 16 vCPUs (Intel Xeon), summing to 3.0 min.", "r²SCAN single point, 5 runs (spin-polarised): from 13 s (6 atoms, 1,536 k-points) to 4.0 min (47 atoms, 192 k-points) on 16 vCPUs (Intel Xeon), summing to 8.7 min.", "r²SCAN single point (6 atoms, 128 k-points, spin-polarised): 6 s on 4 vCPUs (AMD EPYC).", "Together these used 3.2 vCPU-hours.", "Its runs, timed or not, include those on the perfect crystal, but not any shared ones behind its element's energy."]}}